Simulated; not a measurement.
{"formula": "Ba5Nb2O10", "space_group": "Cmc2_1", "property": "second-order optical susceptibility", "method": {"name": "r²SCAN perturbation theory to third order, for the electrons at low frequency with the ions held", "program": "The DFT code, with our own scripts for the figures over directions", "known_error": "In our tests on 17 crystals with gaps over 1.5 eV in r²SCAN, a main entry was typically 15% from the one measured with infrared light and at worst 3 times it, in NaNO₂, and small entries were far rougher."}, "notes": ["The response has local fields but no excitons, and keeps r²SCAN's own gap, which is about 3.2 eV on its k-mesh, though a mesh can miss the band edges.", "d is half of χ⁽²⁾, in Voigt's notation with x, y and z along a, b and c. Symmetry, and Kleinman's at low frequency, gives the entries that aren't listed, and all change sign in the inverted crystal.", "A powder's d is Kurtz and Perry's root mean square over orientations, which ignores phase matching. The largest d is a size, without its sign.", "Miller's ratio is the powder's d over the cube of the mean linear susceptibility.", "The remaining notes are on the crystal's structure and ground state.", "In a wide-gap oxide of Ti, V, Nb, Ta, Mo or W, the gap in r²SCAN is typically 0 to 15% below the measured edge of absorption, by our tests."], "caution": "Some of these results are doubtful; see the notes after them.", "values": {"powder_d_pm_per_V": 1.37, "largest_d_with_pump_and_harmonic_polarised_alike_pm_per_V": 1.94, "light_polarised_for_that_d": "at θ = 56° from z and φ = 90° from x", "d_pm_per_V": {"d32": -1.72, "d31": 1.52, "d33": 0.24}, "refractive_indices_for_light_polarised": {"along a": 1.988, "along b": 2.007, "along c": 2.05}, "miller_ratio_pm_per_V": 0.048}, "structure": {"cell": {"a": 6.045, "b": 10.603, "c": 18.197}, "sites": [["Ba", "4a", 0, 0.0038, 0], ["Ba", "4a", 0, 0.0047, 0.2302], ["Ba", "4a", 0, 0.3111, 0.3874], ["Ba", "4a", 0, 0.3245, 0.6139], ["Ba", "4a", 0, 0.3477, 0.8425], ["Nb", "4a", 0, 0.3356, 0.0355], ["Nb", "4a", 0, 0.3407, 0.1967], ["O", "4a", 0, 0.071, 0.366], ["O", "4a", 0, 0.193, 0.1272], ["O", "4a", 0, 0.4769, 0.9734], ["O", "4a", 0, 0.4874, 0.7332], ["O", "8b", 0.2218, 0.407, 0.1109], ["O", "8b", 0.2289, 0.2373, 0.9904], ["O", "8b", 0.2398, 0.2847, 0.2549]], "relaxed_in": "r²SCAN", "starting_structure": "a calculated one from the Alexandria database"}, "ground_state": {"method": "r²SCAN", "program": "dft", "energy_above_hull_meV_per_atom": 17, "magnetic_order": "none"}, "notes_on_the_results": {"notes": ["A vibration at Γ is imaginary, at 77i cm⁻¹, so in r²SCAN the crystal would distort, unless zero-point motion or heat holds it. The values are for the structure as it stands."]}, "run_times": {"this_property": ["r²SCAN DFPT Raman tensors and χ⁽²⁾ with their ground state (34 atoms, 9 k-points, 32-point k-mesh for the density and further k-points of its own for the field's response): 4.6 min on 16 vCPUs (Intel Xeon)."]}}